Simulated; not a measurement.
{"formula": "Cd2Br3F", "space_group": "C2/m", "property": "phonon spectrum", "method": {"name": "harmonic phonons by finite displacements in r²SCAN+rVV10", "program": "The DFT code for the forces and phonopy 4.13 for the interpolation, with our own scripts for the force constants and sums", "known_error": "In our tests of r²SCAN on insulators without moments, the highest optical frequency at Γ, without any longitudinal shift, was typically 1.3% from the measured one (91 crystals) and the entropy at 298 K 1.2% (62), with nine in ten within about 6 and 4%, but one soft polar mode was 30% too low."}, "notes": ["The force constants are from frozen waves at 6 distinct wavevectors, on a superlattice that is at least 7 Å across.", "The LO–TO splitting is from Born charges and ε∞ found by perturbation theory with r²SCAN.", "The optical frequencies at Γ are without the shift of the longitudinal modes.", "The sums over the modes are given whether or not the crystal survives to each temperature, and leave out anharmonicity and thermal expansion.", "An instability between the calculated wavevectors could be missed, as could a weak one to a uniform strain.", "The Debye temperature is that of a Debye spectrum with the same mean frequency, and can lie far from the usual one, which rests on the sound waves.", "The dispersion's lines are in the reciprocal axes of the conventional cell, and run from Γ up to the wave that doubles the primitive cell. A point with * is interpolated, which is least sure for the lowest branches, and can make a real mode imaginary. At ζ = 0 the longitudinal modes have their shift for that direction. On a superlattice under 10 Å across, a low mode with * can be off by half or more, as one was in our test of HfVGe. Here the interpolation may well make the lowest modes too soft.", "Wavevectors q are in the reciprocal axes of the conventional cell.", "The remaining notes are on the crystal's structure and ground state.", "The gap of a halide in r²SCAN+rVV10 is typically 25 to 35% too narrow, by our tests."], "caution": "Some of these results are doubtful; see the notes after them.", "structure": {"cell": {"a": 17.014, "b": 3.879, "c": 12.653, "beta": 126.3}, "sites": [["Cd", "4i", 0.2174, 0, 0.0981], ["Cd", "4i", 0.2752, 0, 0.6484], ["Br", "4i", 0.0993, 0, 0.1776], ["Br", "4i", 0.3582, 0, 0.5138], ["Br", "4i", 0.3769, 0, 0.0997], ["F", "4i", 0.2272, 0, 0.7792]], "relaxed_in": "r²SCAN+rVV10", "starting_structure": "a calculated one from the Alexandria database"}, "values": {"has_imaginary_modes": null, "highest_frequency_cm-1": 337, "optical_frequencies_at_gamma_cm-1": [28, 29, 41, 43, 46, 61, 66, 77, 79, 82, 88, 91, 97, 103, 120, 123, 125, 125, 132, 137, 138, 153, 154, 161, 170, 177, 181, 227, 232, 243, 244, 309, 327], "highest_longitudinal_frequency_at_gamma_cm-1": 337, "frequencies_at_zone_boundary_cm-1": {"q = (0, 0, 1/2)": [9, 23, 23, 24, 30, 35, 42, 46, 54, 59, 80, 82, 88, 90, 90, 91, 107, 112, 125, 130, 132, 132, 140, 146, 152, 155, 162, 172, 175, 185, 230, 236, 243, 244, 324, 327], "q = (1, 0, 0)": [12, 14, 29, 31, 35, 40, 40, 45, 61, 64, 79, 79, 82, 89, 90, 95, 102, 118, 123, 125, 126, 132, 135, 140, 148, 154, 158, 166, 186, 194, 225, 241, 243, 244, 310, 336], "q = (1, 0, 1/2)": [13, 23, 29, 31, 31, 35, 45, 48, 52, 59, 78, 83, 89, 90, 92, 93, 107, 109, 125, 125, 129, 131, 134, 145, 146, 149, 164, 165, 191, 192, 229, 232, 243, 244, 325, 326], "q = (1/2, 1/2, 1/2)": [44, 44, 48, 49, 64, 66, 70, 71, 85, 87, 87, 91, 95, 97, 107, 108, 118, 121, 127, 127, 134, 135, 144, 145, 150, 151, 163, 164, 177, 180, 228, 228, 271, 272, 306, 306], "q = (1/2, 1/2, 0)": [44, 44, 47, 50, 59, 61, 76, 77, 83, 86, 86, 89, 96, 97, 110, 111, 115, 118, 126, 128, 134, 136, 146, 146, 149, 150, 162, 164, 177, 181, 228, 228, 272, 272, 306, 306]}, "dispersion_cm-1": {"(ζ, 0, 0)": {"ζ = 0": [0, 0, 0, 28, 29, 41, 43, 45, 61, 66, 77, 79, 82, 88, 91, 97, 103, 120, 123, 125, 125, 132, 137, 138, 153, 154, 162, 170, 181, 190, 227, 241, 243, 244, 309, 327], "ζ = 1/2*": [10, 11, 19, 29, 32, 40, 42, 45, 61, 65, 78, 79, 82, 89, 90, 95, 102, 120, 123, 125, 125, 132, 136, 138, 151, 155, 159, 168, 184, 192, 226, 241, 243, 245, 310, 331], "ζ = 1": [12, 14, 29, 31, 35, 40, 40, 45, 61, 64, 79, 79, 82, 89, 90, 95, 102, 118, 123, 125, 126, 132, 135, 140, 148, 154, 158, 166, 186, 194, 225, 241, 243, 244, 310, 336]}, "(0, ζ, 0)": {"ζ = 0": [0, 0, 0, 28, 29, 41, 43, 46, 61, 66, 77, 79, 83, 91, 92, 97, 103, 120, 123, 125, 132, 137, 138, 153, 154, 156, 161, 170, 177, 181, 227, 232, 244, 274, 309, 327], "ζ = 1/2*": [43, 44, 48, 50, 59, 60, 76, 77, 84, 85, 87, 89, 95, 97, 110, 112, 114, 119, 126, 127, 134, 136, 146, 146, 149, 150, 161, 164, 177, 181, 228, 228, 271, 272, 306, 306], "ζ = 1": [12, 14, 29, 31, 35, 40, 40, 45, 61, 64, 79, 79, 82, 89, 90, 95, 102, 118, 123, 125, 126, 132, 135, 140, 148, 154, 158, 166, 186, 194, 225, 241, 243, 244, 310, 336]}, "(0, 0, ζ)": {"ζ = 0": [0, 0, 0, 28, 29, 41, 43, 45, 61, 66, 77, 79, 82, 88, 91, 97, 103, 122, 123, 125, 132, 134, 137, 149, 153, 156, 162, 170, 180, 181, 227, 239, 243, 244, 325, 327], "ζ = 1/4*": [7, 12, 20, 25, 33, 34, 40, 51, 58, 60, 79, 82, 83, 88, 91, 96, 103, 118, 125, 126, 132, 135, 137, 149, 152, 155, 162, 171, 177, 184, 228, 238, 243, 244, 324, 327], "ζ = 1/2": [9, 23, 23, 24, 30, 35, 42, 46, 54, 59, 80, 82, 88, 90, 90, 91, 107, 112, 125, 130, 132, 132, 140, 146, 152, 155, 162, 172, 175, 185, 230, 236, 243, 244, 324, 327]}}, "density_of_states": {"bin_width_cm-1": 20, "percent_of_modes": [2, 8, 8, 7, 15, 10, 13, 10, 7, 3, 0, 6, 2, 4, 0, 4, 1]}, "mean_frequency_cm-1": 130, "mean_frequency_by_element_cm-1": {"Cd": 104, "Br": 109, "F": 246}, "debye_temperature_of_the_mean_frequency_K": 250, "widest_gap_cm-1": 30, "branch_groups": [{"branches": 30, "range_cm-1": [0, 194], "kinetic_energy_percent": {"Br": 59, "Cd": 38}}, {"branches": 4, "range_cm-1": [223, 276], "kinetic_energy_percent": {"F": 84, "Cd": 11}}, {"branches": 2, "range_cm-1": [306, 337], "kinetic_energy_percent": {"F": 90}}], "zero_point_energy_meV_per_atom": 24.2, "vibrational_free_energy_meV_per_atom": {"50 K": 23, "100 K": 16, "200 K": -11, "298 K": -50, "600 K": -211, "1000 K": -485}, "vibrational_entropy_J_per_K_mol_atoms": {"50 K": 8.0, "100 K": 18.3, "200 K": 32.7, "298 K": 42.1, "600 K": 59.1, "1000 K": 71.8}, "isochoric_heat_capacity_J_per_K_mol_atoms": {"50 K": 11.0, "100 K": 18.4, "200 K": 22.8, "298 K": 23.9, "600 K": 24.7, "1000 K": 24.8}, "isochoric_specific_heat_at_298_K_J_per_g_K": 0.297, "mean_on_site_force_constant_N_per_m": {"Cd": 98, "Br": 65, "F": 73}, "rms_displacement_along_one_axis_at_298_K_Å": null, "rms_displacement_along_one_axis_at_0_K_Å": null, "rms_displacement_by_axis_at_298_K_Å": null}, "ground_state": {"method": "r²SCAN+rVV10", "program": "dft", "energy_above_hull_meV_per_atom": 49, "magnetic_order": "none"}, "notes_on_the_results": {"notes": ["No mode is imaginary at the wavevectors that were calculated. Between them the interpolation dips to 14i cm⁻¹ in a few modes, which is probably its own error. Calculated directly at q = (5/6, 1/6, −1/2), where it gave 14i, the lowest mode is 19 cm⁻¹.", "The zone's boundary is listed only where a wave doubles the cell. The softest mode there has 48% of its kinetic energy on Br and 47% on Cd.", "The displacements are unsettled and may be far off, and the sums at 50 to 200 K are less sure than the rest, since they rest on the longest waves, which the interpolation makes too soft.", "A mode at Γ or on the zone's boundary is too soft, beside the calculation's noise, to be sure of its frequency or that it's real."]}, "run_times": {"this_property": ["r²SCAN+rVV10 single point, 115 runs: from 5 s (12 atoms, 64 k-points) to 2.9 min (72 atoms, 12 k-points) on 16 vCPUs, summing to 43 min.", "r²SCAN+rVV10 single point (12 atoms, 72 k-points): 15 s on 4 vCPUs (AMD EPYC).", "r²SCAN DFPT permittivity and Born charges with their ground state (12 atoms, 36 k-points, further k-points of its own for the field's response): 13 s on 16 vCPUs (Intel Xeon).", "phonopy, phonon spectrum and thermal properties from given force constants (12 atoms): 3 s on 4 vCPUs (AMD EPYC).", "phonopy, phonon density of states from given force constants (12 atoms): 2 s on 4 vCPUs (AMD EPYC).", "phonopy, phonon dispersion from given force constants (12 atoms): 1 s on 4 vCPUs (AMD EPYC).", "Together these used 12 vCPU-hours."]}}